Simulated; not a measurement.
{"formula": "Eu2Be2SiO7", "space_group": "P-42_1m", "property": "relaxed structure and formation energy", "method": {"name": "r²SCAN", "program": "dft", "known_error": "On oxides and halides in our tests, it missed measured formation enthalpies by 0.07 eV per atom and volumes by 1% on average. Its competing phases and elements may have used any of our builds. Put on one zero, their energies agreed within 0.13 meV per atom in nine of ten, but about one magnetic run in fifty ended in another state."}, "notes": ["A learned potential took the relaxation's first steps, and DFT finished it. No distortion of lower symmetry was looked for, except any that an order of spins or orbitals brings, so the crystal may be unstable against one.", "The hull is built from a list of measured and predicted phases of these elements, in the same method. Most of those were relaxed by a learned potential and then loosely by DFT, which in a few left the potential's cell as it was.", "A label such as O1 counts that element's sites, in the structure's order.", "Our list of phases has no other structure of this formula, so none was compared.", "The relaxed crystal is itself among the listed phases, one from the Materials Project.", "r²SCAN puts Eu's filled 4f levels too high, which narrows the gap of a compound of divalent Eu or closes it, and its volume can be 5% too small. It also binds trivalent Eu too weakly, by about 0.6 eV for each Eu atom beyond its usual error, in our test against measurement.", "Beside the open 4f shell of trivalent Ce, Eu or Yb, the gap in r²SCAN usually opens at the 4f levels, and was 4 to 8 times too narrow in our tests on five oxides.", "r²SCAN can choose the wrong magnetic order, or give one to a crystal that really has none."], "caution": "Some of these results are doubtful; see the notes after them.", "structure": {"cell": {"a": 7.378, "c": 4.833}, "sites": [["Eu", "4e", 0.1604, 0.6604, 0.4941], ["Be", "4e", 0.3639, 0.8639, 0.0396], ["Si", "2a", 0, 0, 0], ["O", "2c", 0, 0.5, 0.8267], ["O", "4e", 0.3587, 0.8587, 0.711], ["O", "8f", 0.0802, 0.1631, 0.8073]], "relaxed_in": "r²SCAN", "before_relaxation": {"source": "a calculated one from the Alexandria database", "space_group": "P-42_1m", "cell": {"a": 7.454, "c": 4.911}, "sites": [["Eu", "4e", 0.1609, 0.6609, 0.4979], ["Be", "4e", 0.3629, 0.8629, 0.041], ["Si", "2a", 0, 0, 0], ["O", "2c", 0, 0.5, 0.8293], ["O", "4e", 0.36, 0.86, 0.7133], ["O", "8f", 0.0789, 0.1647, 0.8103]]}}, "values": {"formation_energy_eV_per_atom": -3.134, "energy_above_hull_meV_per_atom": 0, "cohesive_energy_eV_per_atom": 6.18, "band_gap_eV": 0.29, "gap_is_direct": false, "least_direct_gap_eV": 0.35, "density_g_per_cm3": 5.83, "volume_Å3_per_atom": 10.96, "magnetic_order": "ferromagnetic", "kind_of_order_is_decided_in_this_method": false, "net_moment_μB_per_formula_unit": 12.0, "dimensions_of_bonding": 3, "is_polar": false, "nearest_neighbours_Å": {"Be–O": 1.56, "Si–O": 1.63, "Eu–O": 2.32}, "neighbours": {"Eu": "8 O at 2.32 to 2.67 Å", "Be": "4 O (1 at 1.56, 1 at 1.59 and 2 at 1.71 Å) [BeO₄ tetrahedron, angles 103 to 116°]", "Si": "4 O at 1.63 Å [SiO₄ tetrahedron]", "O1": "2 Be at 1.56 Å (131° apart) and 2 Eu at 2.32 Å", "O2": "1 Be at 1.59 Å and 3 Eu (1 at 2.32 and 2 at 2.44 Å)", "O3": "1 Si at 1.63 Å, 1 Be at 1.71 Å and 2 Eu at 2.41 and 2.67 Å"}, "shortest_distances_of_other_pairs_Å": {"Be–Be": 2.84, "Be–Si": 2.87, "Eu–Be": 3.06, "Eu–Eu": 3.35, "Eu–Si": 3.66}, "lowest_mixture_of_other_formulas": [{"formula": "Eu5Si3O13", "space_group": "P6_3/m", "share_of_atoms": 0.583, "formation_energy_eV_per_atom": -3.287, "structure_is_from": "the Materials Project"}, {"formula": "BeO", "space_group": "P6_3mc", "share_of_atoms": 0.333, "formation_energy_eV_per_atom": -2.978, "structure_is_from": "the Materials Project"}, {"formula": "EuO2", "space_group": "C2/m", "share_of_atoms": 0.083, "formation_energy_eV_per_atom": -2.653, "structure_is_by_analogy": true}], "energy_above_that_mixture_meV_per_atom": -3}, "notes_on_the_results": {"notes": ["Through its 8 O, Eu shares a face with 1 Eu, edges with 4 Eu and 3 Be, and corners with 3 Be and 4 Si. Through its 4 O, Be shares edges with 3 Eu, and corners with 3 Eu, 1 Be (Be–O–Be 131°) and 2 Si. Through its 4 O, Si shares corners with 8 Eu and 4 Be.", "The formation energy is relative to distorted bcc Eu (antiferromagnetic in r²SCAN), hcp Be, diamond Si and O₂ molecules.", "Its Eu has a moment of about 6 μB, which marks it as trivalent, or nearly so. The real trivalent ion has no moment in its ground state, since its orbital moment, which is left out here, cancels its spin. r²SCAN also puts its one empty majority-spin 4f level at or just above the Fermi level, which closes any real gap or makes it far too narrow.", "The magnetic order is undecided, since the lowest states are too close to rank with confidence.", "The gap depends on the order: in r²SCAN and on the same k-points, another state, with a net moment of 6.0 μB per formula unit, has a gap that is 0.30 eV wider.", "The band gap is indirect, from Z to Γ. Both edges of the gap belong to the majority spin. The least direct gap within one spin lies at Z."]}, "run_times": {"relaxation_and_ground_state": ["The learned potential PET-OMat, first guess at the structure, which DFT may not use (24 atoms): 12 s on 4 vCPUs (Intel Xeon).", "r²SCAN single point, 3 runs (24 atoms, spin-polarised): from 43 s (64 k-points, light settings) to 60 s (72 k-points, light settings) on 4 vCPUs (Intel Xeon), summing to 2.6 min.", "r²SCAN single point, 15 runs (spin-polarised): from 8 s (48 atoms, 32 k-points, light settings) to 48 s (96 atoms, 16 k-points, light settings) on 16 vCPUs, summing to 6.5 min.", "r²SCAN relaxation, 2 runs (24 atoms, 72 k-points, spin-polarised): 29 s (5 steps) and 30 s (6 steps) on 16 vCPUs.", "r²SCAN single point with band energies, 2 runs (24 atoms, 144 k-points, spin-polarised): 10 s (bands at 6 k-points) and 39 s (bands at 72 k-points) on 16 vCPUs.", "Together these used 2.4 vCPU-hours."]}}